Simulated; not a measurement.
{"material": "amorphous In₄₅Sn₂₉Ga₂₆ oxide", "family": "amorphous oxide semiconductors", "design": {"base": "In", "second": "Sn", "second_percent": 29, "third": "Ga", "third_percent": 26, "fourth": null, "fourth_percent": 0}, "nominal_atomic_percent": {"Ga": 9.83, "In": 17.01, "O": 62.19, "Sn": 10.96}, "method": "One cell of this glass, which learned potentials quenched from the melt and DFT then relaxed. One cell's values scatter about the glass's. Springs kept the hot anions from pairing. So fast a quench leaves more disorder than a real glass has, and the composition may really crystallise or unmix. VASP then calculated the cells in r²SCAN+rVV10 at one k-point, without spin. A cell counts as relaxed if no force is over 0.15 eV/Å. A learned potential proposes how the ions follow a strain or a field, and directions in which it slides are pinned. That can leave one cell's modulus a fifth too high. The moduli are Voigt's averages, an upper bound. Neighbours are counted within 1.32 times the cation's usual distance to its three nearest anions, and their means are over the cations. The mean bond length averages each kind of bond's median. The formation energy is from the elements' crystals and molecules, whose runs had their own cutoff and k-meshes, with no correction. The electrons' responses are plain r²SCAN's. ε∞ is from our DFT code, by perturbation theory on a 3×3×3 mesh, with the cells as VASP had relaxed them. The ions' part of κ is VASP's, with Born charges from a finite field at one k-point. The spectrum is VASP's, of independent electrons on a 3×3×3 mesh, with the empty bands raised by HSE06's shift. Tauc's line is fitted where α is 30,000 to 200,000 per cm, and no gap is given where it ends well below the cells' lowest transitions. The index is at 633 nm, from our DFT code's ε∞, with that spectrum's dispersion.", "check_against_measurements": {"summary": "Against measurements on dense films and bulk glasses of oxides and oxynitrides, this method's mean error, and its root-mean-square error in a change, were: density 1% low and 5% (45 cases); Young's modulus 18% low and 21% (29 cases); index 1% high and 3% (34 cases); dielectric constant κ 3% low and 37% (76 cases); Tauc gap 13% low and 23% (31 cases, and 1 with no value). Over amorphous materials of all sorts, they were 1% high and 2% for 50 bond lengths, and 1% high and 13% for 53 coordination numbers. No formation energy or thermal conductivity was compared. Those cases had ε∞ from VASP's finite field at one k-point, so the index and κ with our DFT code's ε∞ haven't been compared with measurements.", "properties": {"density": {"bar": "met", "least_change_taken_as_resolved": "12%"}, "Young's modulus": {"bar": "missed, with an error in a change of 21% (23% among films), against a bar of 11% and 64% for predicting no change", "least_change_taken_as_resolved": "26%"}, "refractive index": {"bar": "missed, with an error in a change of 4.1% among films, against a bar of 3.5% and 19% for predicting no change", "least_change_taken_as_resolved": "7%"}, "dielectric constant κ": {"bar": "missed, with an error in a change of 37% (45% among films), against a bar of 15% and 90% for predicting no change", "least_change_taken_as_resolved": "57%"}, "mean bond length": {"bar": "missed, with an error in a change of 2.7% among films, against a bar of 2% and 22% for predicting no change", "least_change_taken_as_resolved": "4%"}, "mean coordination number": {"bar": "missed, with an error in a change of 13% (15% among films), against a bar of 10% and 69% for predicting no change", "least_change_taken_as_resolved": "17%"}}}, "atoms_in_the_cell": {"Ga": 10, "In": 16, "O": 61, "Sn": 11}, "density_g_per_cm3": 6.514, "youngs_modulus_gpa": 121.12, "mean_coordination": 5.486, "mean_bond_length_angstrom": 2.07, "formation_energy_ev_per_atom": -1.851, "static_dielectric_constant": 14.473, "refractive_index": 2.125, "bulk_modulus_gpa": 123.177, "shear_modulus_gpa": 45.326, "electronic_dielectric_constant": 4.279, "hse06_gap_between_levels_at_gamma_ev": 2.213, "failures": [], "structure_from_the_learned_potential": {"cubic_cell_side_angstrom": 10.721, "positions_angstrom": {"Ga": [[6.883, 4.39, 3.161], [1.279, 5.7, 4.408], [6.237, 5.504, 6.755], [0.825, 7.091, 8.437], [5.042, 9.154, 7.432], [4.124, 6.034, 2.517], [4.07, 4.582, 5.236], [1.404, 9.793, 0.177], [9.228, 10.106, 2.345], [1.083, 8.878, 3.548]], "In": [[5.523, 1.056, 2.767], [0.719, 2.341, 0.086], [3.769, 7.354, 9.946], [1.448, 5.603, 0.662], [3.358, 4.356, 8.455], [9.325, 4.549, 9.186], [8.876, 7.446, 4.546], [3.234, 7.356, 5.978], [6.424, 9.777, 10.372], [8.736, 0.652, 8.543], [8.191, 7.743, 7.644], [6.643, 7.995, 2.347], [9.433, 5.459, 1.763], [0.506, 9.734, 6.646], [9.411, 2.192, 3.395], [3.745, 9.204, 2.02]], "O": [[1.371, 7.882, 6.918], [2.015, 2.802, 8.171], [7.437, 3.996, 9.946], [3.753, 2.286, 2.282], [2.181, 0.408, 7.132], [10.047, 8.566, 3.229], [6.503, 1.0, 4.566], [8.368, 6.417, 0.08], [10.527, 3.05, 5.049], [8.089, 8.96, 1.253], [9.29, 8.946, 6.212], [10.294, 10.058, 0.7], [7.777, 6.173, 3.019], [5.531, 3.593, 4.45], [8.361, 1.045, 1.905], [1.761, 9.616, 2.049], [10.382, 0.8, 7.293], [10.26, 5.91, 5.0], [1.88, 0.75, 10.1], [2.038, 7.374, 4.108], [7.335, 3.891, 6.873], [0.763, 4.782, 2.816], [10.19, 3.842, 7.446], [4.756, 7.648, 3.03], [2.377, 3.703, 0.711], [2.379, 5.249, 5.928], [6.046, 2.374, 1.239], [9.794, 6.524, 8.481], [4.541, 1.368, 6.659], [5.788, 7.644, 0.083], [8.355, 9.181, 9.238], [5.026, 6.213, 5.469], [0.511, 2.037, 2.203], [3.987, 9.308, 5.956], [7.389, 8.863, 4.081], [4.242, 7.53, 7.95], [3.206, 4.778, 3.528], [9.287, 0.235, 4.147], [10.563, 4.362, 0.114], [4.261, 2.574, 9.548], [7.936, 6.228, 6.043], [2.088, 5.969, 9.242], [3.971, 10.674, 3.569], [4.628, 5.096, 10.075], [5.643, 10.019, 1.569], [4.78, 4.123, 6.98], [10.686, 7.008, 1.113], [5.542, 4.951, 1.826], [8.098, 3.567, 4.356], [7.17, 0.911, 9.854], [9.54, 2.16, 9.88], [7.664, 1.089, 6.797], [4.831, 10.295, 8.874], [3.094, 6.67, 1.161], [1.424, 10.146, 4.841], [6.767, 9.134, 6.869], [0.549, 8.576, 9.558], [6.745, 6.338, 8.349], [3.166, 9.161, 10.672], [8.317, 3.713, 1.891], [2.326, 2.268, 4.955]], "Sn": [[3.385, 1.037, 8.642], [4.408, 3.378, 0.678], [9.539, 8.251, 10.686], [6.536, 5.804, 10.259], [3.226, 0.353, 5.33], [9.109, 4.446, 5.847], [7.869, 2.314, 0.404], [2.045, 3.053, 3.001], [0.816, 2.357, 6.635], [6.208, 2.394, 6.059], [7.772, 10.312, 5.403]]}}, "structure_relaxed_by_dft": {"cubic_cell_side_angstrom": 10.708, "positions_angstrom": {"Ga": [[6.875, 4.384, 3.154], [1.285, 5.684, 4.399], [6.227, 5.496, 6.756], [0.817, 7.071, 8.406], [5.042, 9.147, 7.42], [4.113, 6.036, 2.525], [4.059, 4.541, 5.227], [1.396, 9.788, 0.167], [9.212, 10.098, 2.346], [1.081, 8.874, 3.549]], "In": [[5.507, 1.058, 2.769], [0.714, 2.349, 0.075], [3.766, 7.345, 9.926], [1.447, 5.602, 0.646], [3.349, 4.358, 8.429], [9.297, 4.527, 9.165], [8.867, 7.438, 4.543], [3.246, 7.343, 5.955], [6.411, 9.761, 10.367], [8.732, 0.632, 8.549], [8.181, 7.731, 7.635], [6.627, 7.997, 2.359], [9.426, 5.456, 1.767], [0.517, 9.717, 6.663], [9.399, 2.195, 3.391], [3.729, 9.185, 2.015]], "O": [[1.38, 7.858, 6.886], [2.011, 2.801, 8.167], [7.413, 3.988, 9.941], [3.736, 2.285, 2.267], [2.189, 0.39, 7.14], [10.032, 8.546, 3.219], [6.499, 0.993, 4.567], [8.359, 6.409, 0.089], [10.53, 3.049, 5.034], [8.072, 8.95, 1.252], [9.29, 8.935, 6.211], [10.271, 10.062, 0.686], [7.762, 6.17, 3.017], [5.528, 3.561, 4.431], [8.338, 1.047, 1.907], [1.75, 9.627, 2.045], [10.374, 0.808, 7.288], [10.251, 5.906, 4.993], [1.879, 0.761, 10.088], [2.051, 7.359, 4.089], [7.345, 3.879, 6.878], [0.752, 4.773, 2.8], [10.2, 3.848, 7.432], [4.743, 7.648, 3.055], [2.374, 3.707, 0.686], [2.373, 5.218, 5.938], [6.03, 2.376, 1.239], [9.771, 6.498, 8.456], [4.544, 1.355, 6.662], [5.777, 7.64, 0.09], [8.344, 9.168, 9.226], [5.018, 6.183, 5.45], [0.502, 2.029, 2.192], [3.994, 9.293, 5.934], [7.381, 8.86, 4.085], [4.243, 7.509, 7.926], [3.189, 4.764, 3.52], [9.282, 0.241, 4.149], [10.54, 4.365, 0.106], [4.266, 2.567, 9.536], [7.921, 6.223, 6.034], [2.084, 5.961, 9.224], [3.953, 10.665, 3.559], [4.615, 5.095, 10.052], [5.627, 10.007, 1.572], [4.788, 4.096, 6.974], [10.682, 7.012, 1.108], [5.535, 4.959, 1.812], [8.094, 3.568, 4.36], [7.155, 0.905, 9.847], [9.52, 2.162, 9.864], [7.67, 1.097, 6.804], [4.829, 10.279, 8.873], [3.09, 6.675, 1.161], [1.416, 10.145, 4.848], [6.772, 9.133, 6.864], [0.535, 8.575, 9.519], [6.738, 6.328, 8.355], [3.158, 9.152, 10.646], [8.303, 3.711, 1.887], [2.349, 2.282, 4.961]], "Sn": [[3.388, 1.03, 8.642], [4.399, 3.383, 0.67], [9.523, 8.244, 10.678], [6.523, 5.798, 10.268], [3.226, 0.353, 5.326], [9.106, 4.449, 5.843], [7.851, 2.309, 0.404], [2.032, 3.037, 3.0], [0.818, 2.361, 6.629], [6.208, 2.383, 6.069], [7.777, 10.307, 5.405]]}}, "run_times": ["r²SCAN response to a field in our DFT code, 4 runs (98 to 103 atoms): 25 to 34 s each on one H100."]}